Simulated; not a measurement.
{"formula": "CuSc6S5", "space_group": "C2/m", "property": "Bader charges", "method": {"name": "r²SCAN, with Bader's analysis of the density", "program": "our DFT code", "known_error": "In our tests on over 100 crystals, our DFT code's and VASP's mean charges of an element differed by 0.01 e in the median, and by about 0.3 e at most, in perchlorates, where our DFT code's match a calculation with all the electrons."}, "notes": ["A Bader charge is not an oxidation state: in a salt it's usually smaller, and in an alloy it also counts how the atoms share the space.", "Our own script averages the atoms' charges, and gives any maximum of the density on a bond between two like atoms of a non-metal or metalloid to those atoms.", "Electrons between the atoms, as in an electride, count as an atom's unless the density has a maximum there."], "values": {"mean_charges_e": {"Cu": -1.87, "Sc": 1.62, "S": -1.57}, "mean_basin_volumes_Å3": {"Cu": 25.4, "Sc": 10.9, "S": 24.7}}, "structure": {"cell": {"a": 6.401, "b": 11.092, "c": 6.4, "beta": 109.44}, "sites": [["Cu", "2a", 0, 0, 0], ["Sc", "4i", 0.2471, 0, 0.7538], ["Sc", "8j", 0.2538, 0.335, 0.7541], ["S", "2d", 0, 0.5, 0.5], ["S", "4g", 0, 0.3341, 0], ["S", "4h", 0, 0.1696, 0.5]], "relaxed_in": "r²SCAN", "starting_structure": "a calculated one from the Alexandria database"}, "ground_state": {"method": "r²SCAN", "program": "our DFT code", "energy_above_hull_meV_per_atom": 16, "magnetic_order": "none"}, "run_times": {"this_property": ["Our DFT code, r²SCAN single point with Bader charges (12 atoms, 8×8×8 k-mesh): 19 s on 16 vCPUs (AMD EPYC)."]}}